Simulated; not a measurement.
{"formula": "PdAgAl2", "space_group": "P4/mmm", "property": "Bader charges", "method": {"name": "r²SCAN, with Bader's analysis of the density", "program": "our DFT code", "known_error": "In our tests on over 100 crystals, our DFT code's and VASP's mean charges of an element differed by 0.01 e in the median, and by about 0.3 e at most, in perchlorates, where our DFT code's match a calculation with all the electrons."}, "notes": ["A Bader charge is not an oxidation state: in a salt it's usually smaller, and in an alloy it also counts how the atoms share the space.", "Our own script averages the atoms' charges, and gives any maximum of the density on a bond between two like atoms of a non-metal or metalloid to those atoms.", "Electrons between the atoms, as in an electride, count as an atom's unless the density has a maximum there."], "values": {"mean_charges_e": {"Pd": -1.97, "Ag": -1.12, "Al": 1.55}, "mean_basin_volumes_Å3": {"Pd": 22.6, "Ag": 21.2, "Al": 8.3}}, "structure": {"cell": {"a": 3.104, "c": 6.266}, "sites": [["Pd", "1a", 0, 0, 0], ["Ag", "1b", 0, 0, 0.5], ["Al", "2h", 0.5, 0.5, 0.2328]], "relaxed_in": "r²SCAN", "starting_structure": "a calculated one from the Alexandria database"}, "ground_state": {"method": "r²SCAN", "program": "our DFT code", "energy_above_hull_meV_per_atom": 66, "magnetic_order": "none"}, "run_times": {"this_property": ["Our DFT code, r²SCAN single point with Bader charges (4 atoms, 3,388 k-points): 17 s on 4 vCPUs (AMD EPYC)."]}}